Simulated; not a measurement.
{"formula": "Cr3B4", "space_group": "Immm", "property": "relaxed structure and ground state", "method": {"name": "BLYP", "program": "dft", "in_general": "The crystal is relaxed with density functional theory in a plane-wave PAW code, using BLYP, a GGA functional, with spin. DFT starts from a learned potential's guess (PET-MAD or PET-OMat) where that lies near the starting structure, and from the starting structure too where the guess goes far. A few collinear magnetic orders are tried wherever a moment survives, and the relaxation keeps the starting symmetry unless such an order lowers it. All this is at 0 K, for perfectly ordered crystals, without zero-point energy, spin–orbit coupling, a Hubbard U or long-range dispersion forces."}, "structure": {"cell": {"a": 2.955, "b": 2.977, "c": 13.101}, "sites": [["Cr", "2a", 0, 0, 0], ["Cr", "4j", 0.5, 0, 0.1855], ["B", "4i", 0, 0, 0.4335], ["B", "4j", 0.5, 0, 0.3607]], "relaxed_in": "BLYP", "starting_structure": "a measured one from the Crystallography Open Database", "before_relaxation": {"space_group": "Immm", "cell": {"a": 2.952, "b": 2.986, "c": 13.02}, "sites": [["Cr", "2a", 0, 0, 0], ["Cr", "4j", 0.5, 0, 0.1861], ["B", "4i", 0, 0, 0.4351], ["B", "4j", 0.5, 0, 0.3607]]}}, "values": {"volume_Å3_per_atom": 8.23, "density_g_per_cm3": 5.74, "formation_energy_eV_per_atom": -0.332, "band_gap_eV": 0.0, "magnetic_order": "none"}, "measured": ["Measured at an unlisted temperature: a = 2.952 Å, b = 2.986 Å and c = 13.020 Å (Acta Chemica Scandinavica, 1961; COD 1511725). The relaxed volume is 0.4% larger. In the measured cell, the relaxed fractional coordinates put every atom within 0.03 Å of its measured place."], "notes_on_the_results": {"notes": ["Relaxed Cr₃B₄: space group Immm, 7 atoms in the primitive cell, 8.23 Å³ per atom, 5.74 g/cm³", "Neighbours: Cr1 has 12 B (8 at 2.27 and 4 at 2.35 Å) and 8 Cr (4 at 2.84, 2 at 2.96 and 2 at 2.98 Å). Cr2 has 7 B (2 at 2.16, 4 at 2.18 and 1 at 2.30 Å) and 10 Cr at 2.69 to 2.98 Å. B1 has 3 B (1 at 1.74 and 2 at 1.76 Å) and 6 Cr (2 at 2.16 and 4 at 2.27 Å). B2 has 2 B at 1.76 Å (114° apart) and 7 Cr (4 at 2.18, 1 at 2.30 and 2 at 2.35 Å).", "Formation energy: −0.332 eV per atom, from antiferromagnetic bcc Cr (space group Im-3m) and α-rhombohedral B (space group R-3m).", "Magnetism: no moments. No lower state came from starting with parallel or opposed spins.", "Band gap (BLYP): none, so it is a metal. The density of states at the Fermi level, averaged over about 0.1 eV, is 0.73 per eV per atom."]}, "run_times": {"this_calculation": ["BLYP single point, 15 runs: from 3 s (7 atoms, 160 k-points, spin-polarised) to 8 s (14 atoms, 288 k-points, spin-polarised, light settings) on 4 vCPUs (AMD EPYC), summing to 86 s.", "BLYP single point, 2 runs (14 atoms, spin-polarised, light settings): 6 s (288 k-points) and 8 s (256 k-points) on 16 vCPUs (AMD EPYC).", "BLYP relaxation (7 atoms, 675 k-points, 6 steps): 7 s on 4 vCPUs (AMD EPYC).", "BLYP relaxation, 4 runs (spin-polarised): from 6 s (7 atoms, 576 k-points, 8 steps) to 18 s (14 atoms, 288 k-points, 11 steps) on 16 vCPUs (AMD EPYC), summing to 51 s.", "BLYP single point, 2 runs (7 atoms, 512 k-points, spin-polarised, light settings): 8 to 14 s each on 4 vCPUs (AMD EPYC).", "BLYP single point (14 atoms, 288 k-points, spin-polarised, light settings): 11 s on 16 vCPUs (AMD EPYC).", "BLYP single point with band energies (7 atoms, 800 k-points, bands at 623 k-points): 9 s on 4 vCPUs (AMD EPYC).", "Together these used 29 vCPU-minutes."]}}